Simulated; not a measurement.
{"reaction": "Ga(OEt) → Ga(OH) + C2H4", "what": "Loss of an alkene from OEt in ethoxogallium, in the gas", "ligands": {"OEt": "ethoxo", "OH": "hydroxo"}, "about": "Each species is calculated as one uncharged molecule in vacuum, in its lowest form found, whatever its form in a real solid, liquid or vapour. Molecules are chosen to fill series, and some have never been made.", "series": ["Loss of an alkene from OEt in M(OEt), in the gas", "Loss of an alkene from X in GaX, in the gas"], "method": {"program": "The DFT code, in Gaussian basis sets, with all electrons and scalar relativity (X2C).", "structures": "Shapes, conformers and spins were searched with the learned potential OrbMol-v2. The lowest few of each spin were then relaxed in PBE0-D3(BJ), which also gave the harmonic vibrations. That used x2c-TZVPPall on C and H, and the energies' basis on other atoms.", "energies": "Single points on those structures, each with a search for lower electronic states, in x2c-TZVPPall (quadruple zeta from K on) with added diffuse functions, and with no counterpoise correction. Open shells are unrestricted, and so is a singlet where that lowers it. Each species has the spin that is lowest in ωB97M-V, which is the main method. ωB97M(2) is a double hybrid.", "CCSD(T)": "On restricted Hartree–Fock orbitals, in x2c-TZVPPall, plus MP2's change on going to x2c-QZVPPall with added diffuse functions. Hf to Hg instead have cc-pwCVTZ-PP and cc-pwCVQZ-PP, with core potentials. The valence is correlated, with any shells just under it, and the rest is frozen. It isn't extrapolated to a complete basis.", "thermal_terms": "An ideal gas at 1 bar, of rigid rotors with PBE0-D3(BJ)'s unscaled harmonic vibrations. The entropy of modes under about 100 cm⁻¹ is damped by Grimme's formula. Only one conformer counts, so entropies and free energies of floppy molecules are rough. All the methods share these terms, and the spin–orbit shift.", "charges_and_bond_orders": "Intrinsic charges and spin populations come from the DFT code's own form of intrinsic atomic orbitals, and bond orders are Wiberg–Mayer indices in similar orbitals.", "spin_orbit_coupling": "Only degenerate radicals' first-order lowering is counted, from their PBE0 orbitals, or for a free atom from the DFT code's built-in PBE atom."}, "check_against_measurements": "This kind of step is unchecked, as the check had no such case. On 16 measured enthalpies of reductive elimination (of H2, CH4, SiH4 or a halogen, mostly from groups 13 and 14), ωB97M-V is off by a mean of 11 kJ/mol (3.7%), and passes the marks that were set beforehand.", "check_of_the_search": "Of 139 random reactions that were searched again, with 2.5 times the effort and other random starts, 0 of 263 species and 2 of 32 saddles came out over 4 kJ/mol lower. The largest fall in a barrier was 41 kJ/mol (13%). The reaction enthalpies moved by a mean of 0.1 kJ/mol (0.04%). That leaves out 1 whose repeat hadn't ended.", "products_less_reactants": {"enthalpy_at_298_K_kJ_per_mol": {"ωB97M-V": 50.7, "PBE0-D3(BJ)": 66.2, "r²SCAN-D4": 61.0, "ωB97M(2)": 52.8, "CCSD(T)": 46.7}, "agreement": "The 5 values agree on its sign. They span 19 kJ/mol, or 38% of ωB97M-V's.", "its_parts_kJ_per_mol": {"ωB97M-V electronic energy": 64.0, "spin–orbit shift": 0.0, "PBE0-D3(BJ) zero-point energy": -17.3, "heating to 298 K": 4.0}, "PBE0-D3(BJ)_entropy_at_298_K_J_per_mol_K": 143, "ωB97M-V_Gibbs_energy_at_1_bar_kJ_per_mol": {"298 K": 8, "500 K": -23, "700 K": -55}, "D3(BJ)_dispersion's_part_of_PBE0's_value_kJ_per_mol": 6.9}, "barrier": {"path": "One step, in the reactant's spin, in which a hydrogen moves from the alkyl group's second carbon to the ligand's donor atom, whose bond to that group breaks. No other mechanism was searched, and one may be faster.", "search": "It's the lowest found in 16 tries with the learned potential OrbMol-v2, refined in PBE0-D3(BJ). It was followed downhill to both sides in PBE0-D3(BJ) too.", "check_against_measurements": "This kind of step is unchecked, as the check had no such case. A check on 9 measured activation energies (of β-hydride elimination from alkyls of B, Al and Ga, and of the decay of SiH4, Si2H6 and GeH4) missed its marks, as only 5 gave a saddle in PBE0. With ωB97M-V added for such saddles, 9 of the same cases give one, and ωB97M-V is off by a mean of 10 kJ/mol (6.3%), and most on Si2H6, whose saddle lies under its products. Its changes between like molecules are 83% off, and too few are clear for a verdict.", "from_the_separate_reactants_to_the_saddle_without_tunnelling": {"enthalpy_at_298_K_kJ_per_mol": {"ωB97M-V": 265.7, "PBE0-D3(BJ)": 262.3, "r²SCAN-D4": 251.4, "ωB97M(2)": 265.9, "CCSD(T)": 268.1}, "agreement": "The 5 values agree on its sign. They span 17 kJ/mol, or 6% of ωB97M-V's.", "its_parts_kJ_per_mol": {"ωB97M-V electronic energy": 287.2, "spin–orbit shift": 0.0, "PBE0-D3(BJ) zero-point energy": -21.9, "heating to 298 K": 0.4}, "PBE0-D3(BJ)_entropy_at_298_K_J_per_mol_K": 2, "ωB97M-V_Gibbs_energy_at_1_bar_kJ_per_mol": {"298 K": 265, "500 K": 264, "700 K": 262}, "D3(BJ)_dispersion's_part_of_PBE0's_value_kJ_per_mol": 0.3}, "saddle_in_PBE0-D3(BJ)": {"imaginary_wavenumber_cm⁻¹": 1947, "breaking": [{"bond": "C–H", "length_Å": 1.435, "order": 0.37}, {"bond": "O–C", "length_Å": 1.824, "order": 0.5}], "forming": [{"bond": "O–H", "length_Å": 1.229, "order": 0.41}], "moving_hydrogen's_intrinsic_charge_e": 0.35, "centre's_intrinsic_charge_e": 0.43, "atoms_Å": "Ga 0.000 0.000 0.000; C 3.950 1.288 0.685; C 2.827 2.120 0.475; O 1.647 0.742 0.282; H 2.817 0.429 0.493; H 4.343 1.199 1.690; H 4.665 1.178 -0.122; H 2.664 2.594 -0.485; H 2.346 2.615 1.310"}}, "rates": {"method": "Transition-state theory for this one path, with no tunnelling or recrossing. It's capped where the step or its reverse would outrun the collisions of hard spheres 5 Å across. It's the forward rate alone, in the high-pressure limit, so a small molecule at a reactor's pressure can be far slower, and a surface far faster. The rates aren't checked against measurements, and an error of 10 kJ/mol changes one 8-fold at 300 °C. The methods share their entropies, whose error can be tenfold too, and isn't in the spread.", "200 °C": {"log10_of_the_rate_per_s": {"ωB97M-V": -16.2, "PBE0-D3(BJ)": -15.8, "r²SCAN-D4": -14.6, "ωB97M(2)": -16.2, "CCSD(T)": -16.4}, "spread_across_methods_in_powers_of_ten": 1.9, "in_ωB97M-V": {"set_by": "the saddle", "ΔH_kJ_per_mol": 267, "log10_of_the_prefactor_of_exp(−ΔH/RT)_per_s": 13.3}}, "300 °C": {"log10_of_the_rate_per_s": {"ωB97M-V": -10.9, "PBE0-D3(BJ)": -10.6, "r²SCAN-D4": -9.6, "ωB97M(2)": -10.9, "CCSD(T)": -11.1}, "spread_across_methods_in_powers_of_ten": 1.5, "in_ωB97M-V": {"set_by": "the saddle", "ΔH_kJ_per_mol": 267, "log10_of_the_prefactor_of_exp(−ΔH/RT)_per_s": 13.4}}, "400 °C": {"log10_of_the_rate_per_s": {"ωB97M-V": -7.2, "PBE0-D3(BJ)": -6.9, "r²SCAN-D4": -6.1, "ωB97M(2)": -7.2, "CCSD(T)": -7.4}, "spread_across_methods_in_powers_of_ten": 1.3, "in_ωB97M-V": {"set_by": "the saddle", "ΔH_kJ_per_mol": 268, "log10_of_the_prefactor_of_exp(−ΔH/RT)_per_s": 13.6}}}, "species": [{"species": "Ga(OEt)", "name": "ethoxogallium", "formula": "C2H5GaO", "spin": "singlet", "spins_tried": ["singlet", "triplet"], "starts_relaxed": {"by the learned potential": 30, "by DFT, until clearly higher": 3}, "in_PBE0-D3(BJ)": {"bonds_to_the_centre": [{"ligand": "OEt", "count": 1, "distances_Å": {"Ga–O": 1.79}, "bond_order": 1.01, "relaxed_force_constant_N_per_m": 279, "ligand's_intrinsic_charge_e": -0.42}], "centre's_charge_e": {"intrinsic": 0.42, "Bader": 0.68}, "dipole_moment_D": 0.75, "highest_filled_level_eV": -7.1, "orbital_gap_eV": 6.11, "zero_point_energy_kJ_per_mol": 181.5, "entropy_at_298_K_J_per_mol_K": 323, "strongest_harmonic_infrared_bands_[cm⁻¹,km/mol]": [[500, 72], [1186, 351], [3000, 90], [3026, 32], [3119, 73]], "atoms_Å": "Ga 0.000 0.000 0.000; C 3.413 1.209 0.004; C 2.245 2.102 -0.364; O 1.020 1.439 -0.302; H 3.473 0.356 -0.675; H 3.301 0.832 1.023; H 4.356 1.758 -0.054; H 2.389 2.496 -1.378; H 2.219 2.969 0.309"}}, {"species": "Ga(OH)", "name": "hydroxogallium", "formula": "HGaO", "spin": "singlet", "spins_tried": ["singlet", "triplet"], "starts_relaxed": {"by the learned potential": 14, "by DFT, until clearly higher": 6}, "in_PBE0-D3(BJ)": {"bonds_to_the_centre": [{"ligand": "OH", "count": 1, "distances_Å": {"Ga–O": 1.805}, "bond_order": 0.97, "relaxed_force_constant_N_per_m": 294, "ligand's_intrinsic_charge_e": -0.48}], "centre's_charge_e": {"intrinsic": 0.48, "Bader": 0.7}, "dipole_moment_D": 1.39, "highest_filled_level_eV": -7.16, "orbital_gap_eV": 5.98, "zero_point_energy_kJ_per_mol": 30.0, "entropy_at_298_K_J_per_mol_K": 247, "strongest_harmonic_infrared_bands_[cm⁻¹,km/mol]": [[463, 93], [633, 120], [3922, 51]], "atoms_Å": "Ga 0.000 0.000 0.000; O -0.190 -1.618 -0.779; H 0.450 -2.329 -0.811"}}, {"species": "C2H4", "name": "ethylene", "formula": "C2H4", "smiles": "C=C", "spin": "singlet"}], "run_times": ["search over shapes, conformers and spins, with the learned potential OrbMol-v2, 3 runs (3 to 9 atoms): 12 to 33 s each on 4 vCPUs (AMD EPYC).", "PBE0-D3(BJ) relaxations and vibrations, in the DFT code, 3 runs (3 to 9 atoms): 10 to 104 s each on 4 vCPUs (AMD EPYC).", "single points in four functionals, with PBE0's charges and bond orders, in the DFT code, 4 runs (3 to 9 atoms): 17 to 81 s each on 4 vCPUs (AMD EPYC).", "CCSD(T) in a triple-zeta basis, and MP2 in a quadruple-zeta one, in the DFT code, 2 runs (9 atoms): 28 to 31 s each on 8 vCPUs (AMD EPYC).", "CCSD(T) in a triple-zeta basis, and MP2 in a quadruple-zeta one, in the DFT code, 2 runs (3 to 6 atoms): 5 to 7 s each on 4 vCPUs (AMD EPYC).", "search for the saddle point, with the learned potential OrbMol-v2 (9 atoms): 82 s on 4 vCPUs (AMD EPYC).", "PBE0-D3(BJ) saddle search and vibrations, in the DFT code (9 atoms): 141 s on 4 vCPUs (AMD EPYC)."]}